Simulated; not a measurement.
{"formula": "V3OF11", "space_group": "P-1", "property": "relaxed structure and formation energy", "method": {"name": "r²SCAN+U+rVV10 (U = 1 eV on V)", "program": "dft", "known_error": "On oxides and halides with a U in our tests, it missed measured formation enthalpies by 0.03 eV per atom and volumes by 2% on average; but in 131 F-rich crystals, r²SCAN+rVV10, mostly without a U, made every volume smaller than the measured one, by 6% on average. Its competing phases and elements may have used any of our builds. Put on one zero, their energies agreed within 0.13 meV per atom in nine of ten, but about one magnetic run in fifty ended in another state."}, "notes": ["The energies of the metals with a U, and of O₂, F₂ and Cl₂, each have a shift that is fitted to measured formation enthalpies.", "In our tests on fluorides of Cr and Co, the method favoured the metal's higher valence by about 0.2 eV per metal atom, which bears on the energy above the hull.", "A label such as V1 counts that element's sites, in the structure's order.", "The formation energy is relative to V's fitted energy, O₂'s fitted energy and F₂'s fitted energy.", "In our tests on five chlorides and bromides, the gap in r²SCAN with a U was up to 1.5 eV too narrow. We have tested no fluoride, whose gap may be several eV too narrow.", "r²SCAN+U+rVV10 can choose the wrong magnetic order, or give one to a crystal that really has none.", "A U can give moments to a compound with one d electron that really has none, as it does the metal SrVO₃, and VO₂, whose ions really pair."], "caution": "Some of these results are doubtful; see the notes after them.", "structure": {"cell": {"a": 4.958, "b": 5.349, "c": 13.878, "alpha": 81.51, "beta": 89.98, "gamma": 89.57}, "sites": [["V", "1a", 0, 0, 0], ["V", "1e", 0.5, 0.5, 0], ["V", "2i", 0.0217, 0.6932, 0.6689], ["V", "2i", 0.464, 0.7766, 0.3378], ["O", "2i", 0.299, 0.5201, 0.3671], ["F", "2i", 0.12, 0.0193, 0.8822], ["F", "2i", 0.1241, 0.3568, 0.2169], ["F", "2i", 0.1157, 0.6887, 0.5491], ["F", "2i", 0.1807, -0.0004, 0.3672], ["F", "2i", 0.1901, 0.6849, 0.0352], ["F", "2i", 0.2157, 0.3697, 0.702], ["F", "2i", 0.3097, 0.186, 0.0334], ["F", "2i", 0.3164, 0.8627, 0.7017], ["F", "2i", 0.378, 0.8632, 0.2165], ["F", "2i", 0.3806, 0.1832, 0.5534], ["F", "2i", 0.378, 0.5235, 0.8823]], "relaxed_in": "r²SCAN+U+rVV10 (U = 1 eV on V)", "before_relaxation": {"source": "a calculated one from the Materials Project", "space_group": "P-1", "cell": {"a": 5.095, "b": 5.346, "c": 14.024, "alpha": 80.17, "beta": 89.97, "gamma": 89.83}, "sites": [["V", "1a", 0, 0, 0], ["V", "1e", 0.5, 0.5, 0], ["V", "2i", 0.0163, 0.6927, 0.6678], ["V", "2i", 0.4668, 0.7779, 0.3366], ["O", "2i", 0.2888, 0.5225, 0.3603], ["F", "2i", 0.0982, 0.0364, 0.8796], ["F", "2i", 0.0985, 0.369, 0.2136], ["F", "2i", 0.098, 0.7036, 0.5465], ["F", "2i", 0.19, 0.0045, 0.3624], ["F", "2i", 0.1941, 0.6865, 0.0284], ["F", "2i", 0.2208, 0.3749, 0.6967], ["F", "2i", 0.3056, 0.1869, 0.0284], ["F", "2i", 0.3064, 0.8705, 0.6947], ["F", "2i", 0.4009, 0.8802, 0.2141], ["F", "2i", 0.4016, 0.2012, 0.5499], ["F", "2i", 0.4015, 0.5349, 0.8796]]}}, "values": {"formation_energy_eV_per_atom": -2.874, "energy_above_hull_meV_per_atom": 13, "band_gap_eV": 1.8, "gap_is_direct": false, "least_direct_gap_eV": 1.82, "density_g_per_cm3": 3.45, "volume_Å3_per_atom": 12.13, "magnetic_order": "ferrimagnetic", "kind_of_order_is_decided_in_this_method": false, "net_moment_μB_per_formula_unit": 1.0, "dimensions_of_bonding": 2, "is_polar": false, "nearest_neighbours_Å": {"V–O": 1.6, "V–F": 1.73}, "neighbours": {"V1 and V2": "6 F at 1.73 to 1.93 Å [VF₆ octahedron, uneven bonds]", "V3": "5 F at 1.73 to 1.97 Å and 1 O at 2.07 Å [VF₅O octahedron, uneven bonds, angles 83 to 97°]", "V4": "1 O at 1.60 Å and 5 F (4 at 1.73 to 1.92 and 1 at 2.22 Å) [VOF₅ octahedron, uneven bonds, angles 77 to 103°]", "O": "2 V at 1.60 and 2.07 Å (145° apart)", "F1, F2, F3, F9, F10 and F11": "1 V at 1.73 to 1.74 Å", "F4, F5, F6 and F7": "2 V at 1.88 to 1.97 Å (137 to 149° apart)", "F8": "2 V at 1.82 and 2.22 Å (142° apart)"}, "shortest_distances_of_other_pairs_Å": {"V–V": 3.5}, "lowest_mixture_of_other_formulas": [{"formula": "VF4", "space_group": "P2_1/c", "share_of_atoms": 0.667, "formation_energy_eV_per_atom": -2.982}, {"formula": "VOF3", "space_group": "P2_1/c", "share_of_atoms": 0.333, "formation_energy_eV_per_atom": -2.7, "structure_is_from": "our own calculations"}], "energy_above_that_mixture_meV_per_atom": 13}, "notes_on_the_results": {"notes": ["DFT reaches this structure both by itself and after a learned potential has taken the relaxation's first steps. No distortion of lower symmetry was looked for, except any that an order of spins or orbitals brings, so the crystal may be unstable against one.", "The hull is built from a list of measured and predicted phases of these elements, in the same method. Most of those were relaxed by a learned potential and then loosely by DFT, which in a few left the potential's cell as it was. Where a further search of such a phase's structure and magnetic order ended lower and lowers the hull, that result counts.", "Through their 6 F, V1 and V2 each share corners with 4 V (V–F–V 142 to 143°). Through their 1 O and 5 F, V3 and V4 each share corners with 4 V (V–O/F–V 137 to 149°).", "The strongest bonds, judged by their lengths, form layers, and the shortest contact between those is F–F at 2.83 Å.", "Another structure of this formula, one from the Materials Project in space group Pc, lies 7 meV per atom below the crystal. That structure has a formation energy of −2.881 eV per atom and 12.1 Å³ per atom, and is listed with 30 atoms in its primitive cell. On its own mesh of k-points, that structure's gap is 2.0 eV in r²SCAN+U+rVV10 (a full calculation may find another magnetic order, and a gap that differs by about 1 eV).", "The magnetic order is undecided, since the lowest states are too close to rank with confidence.", "Occupations of the d shells' natural orbitals, out of 1 for each spin, with U = 1 eV on V: V1, majority 0.98, 0.32, 0.23, 0.22, 0.21 and minority 0.29, 0.21, 0.19, 0.18, 0.09; V2, majority 0.98, 0.32, 0.23, 0.22, 0.21 and minority 0.29, 0.21, 0.19, 0.18, 0.09; V3, majority 0.97, 0.33, 0.24, 0.23, 0.22 and minority 0.29, 0.22, 0.20, 0.18, 0.10; V4, majority 0.37, 0.33, 0.32, 0.29, 0.22 and minority 0.36, 0.32, 0.29, 0.28, 0.22.", "The electrons with a U may settle in several states, and this is the lowest that a search found in this cell.", "The band gap is indirect, from a point near k = (0.25, 0.44, −0.3) to Γ. Both edges of the gap belong to the majority spin. The least direct gap within one spin lies at a point near k = (0.36, 0.4, 0.56). Here k is in the reciprocal axes of the conventional cell."]}, "run_times": {"relaxation_and_ground_state": ["The learned potential PET-OMat, first guess at the structure, which DFT may not use (30 atoms): 15 s on 4 vCPUs (AMD EPYC).", "r²SCAN+U+rVV10 single point, 30 runs: from 9 s (30 atoms, 16 k-points, spin-polarised, light settings) to 37 s (60 atoms, 25 k-points, spin-polarised, light settings) on 16 vCPUs, summing to 11 min.", "r²SCAN+U+rVV10 search for the lowest filling of the orbitals, 3 runs (30 atoms, 9 k-points, spin-polarised, light settings): 15 to 38 s each on 16 vCPUs (AMD EPYC), summing to 86 s.", "r²SCAN+U+rVV10 relaxation, 6 runs (spin-polarised): from 19 s (30 atoms, 32 k-points, 2 steps) to 1.7 min (60 atoms, 56 k-points, 7 steps) on 16 vCPUs (AMD EPYC), summing to 5.1 min.", "r²SCAN+U+rVV10 single point with band energies, 3 runs (30 atoms, 112 k-points, spin-polarised): from 28 s (bands at 23 k-points) to 57 s (bands at 105 k-points) on 16 vCPUs (AMD EPYC), summing to 2.0 min.", "Together these used 5.1 vCPU-hours."]}}